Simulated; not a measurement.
{"fragment": "Cl", "formula": "Cl", "covered_by": "Si*, 24 in the cell, or 15.7 a nm²", "face": "TaSi₂(10-12)", "about": "Part of a network of reactions for the thermal atomic layer deposition of TaSi2 on itself. The slab was cut from the crystal at rev-vdW-DF2's lattice (a = 4.800, c = 6.586 Å), and is 7.6 Å thick, with its lowest 52% of atoms held and Si outermost. In rev-vdW-DF2 it had the lowest surface energy of 24 endings of 6 low-index faces that aren't polar, each in its smallest cell, at chemical potentials midway between those of the film's equilibria with its two neighbouring solids. In rev-vdW-DF2's tests of this slab with Cl, CO and an adatom, a finer k-mesh than the energies' moved an energy of adsorption by up to 0.009 eV (0.6%), a wider cell (where the site was the same) by 0.01 eV (0.7%), and more held layers by 0.06 eV (3.8%), where the percentages are of those energies' mean size.", "method": "Plane-wave PAW DFT in our DFT code. rev-vdW-DF2 made the structures and vibrations, from starts that learned potentials proposed, and r²SCAN+rVV10, optB88-vdW and RPBE are single points on those structures. optB88-vdW is close kin to rev-vdW-DF2, so their agreement shows little. RPBE has no dispersion, so it binds large fragments too weakly, to the slab and to each other. A star marks what is adsorbed. Energies are electronic, with no zero-point energy unless they say so. PET-MAD ran with D3 dispersion. The slab is Ta27Si60, with its lowest 45 atoms held, in a cell of 1.53 nm² by 25 Å, with a dipole correction. Its k-mesh is 2×2 shifted for structures and 3×3 shifted for energies, which are extrapolated from a Gaussian smearing of 0.2 eV. Each energy had a search for lower electronic states. rev-vdW-DF2's also tested for a magnet, and the other methods have spin only where it found one. In a bond or a structure the slab's atoms are marked (s) and the layer's (l), and z is from the slab's highest atom under the layer alone. Atoms count as bonded within 1.22 times the sum of their covalent radii plus 0.1 Å, and hollows of different stacking aren't told apart. Wavenumbers are with the slab held still, so by the reduced mass the stretch of a bond to one of its atoms is too low, by up to about half where that atom is much the lighter. The layer is held still too, so the stretch of a heavy atom's bond to one of its light atoms can be several times too low. The layer serves as the surface. Its atoms stay near their places in the lowest arrangement found in which all touch the slab, and none of the slab's moves by over about 1.8 Å. Each energy is taken against that layer alone. Whatever the equation names is added to the whole layer. Whether such a layer would form, or last at a process's temperature, isn't tested here.", "the_layer_alone_in_rev-vdW-DF2": {"copies_by_their_bonds": {"Si to 1 Si": 7, "Si to 1 Si and 1 Ta": 4, "Si to 2 Si and 1 Ta": 4, "Si to 3 Si and 1 Ta": 3, "no bond to the slab": 2, "Si to 1 Si and 2 Ta": 2, "Si to 3 Si and 2 Ta": 1, "Si to 2 Si and 2 Ta": 1}, "contacts_of_bonding_length_between_copies": {"Si–Si": 36}, "it_rebuilds_the_face": "It moves atoms of the slab by up to about 1.6 Å."}, "known_errors": ["Against 9 binding energies of H, O and small molecules on Ru, Rh and Ir, derived from measurements, the mean absolute error was 0.33 eV (29% of the mean size) in rev-vdW-DF2, 0.49 (43%) in r²SCAN+rVV10, 0.33 (29%) in optB88-vdW and 0.29 (25%) in RPBE. In rev-vdW-DF2, all of them were too strong. RPBE's error is mostly that of NH₃ and two alkanes, which it binds too weakly or not at all. In rev-vdW-DF2, 7 differences between them of over 0.2 eV (0.61 on average) were 25% off, and 100% had the right sign. So rev-vdW-DF2 missed our pass mark (0.2 eV and 25%, with differences under 50% off and 85% right in sign). Trends between faces are barely tested. No measured case had a halogen, a precursor or a large ligand, or was on Mo or a compound.", "That check is of clean faces. Among spectators only two values were checked, water's binding among O on Ru and CO's barrier to burning among O on Rh (with 0.44 of a layer, against the measured 0.5), and the mean absolute error was 0.18 eV (20% of the mean size) in rev-vdW-DF2, 0.33 (37%) in r²SCAN+rVV10, 0.18 (21%) in optB88-vdW and 0.27 (30%) in RPBE. These are too few for a pass.", "A lower arrangement may exist. A fragment that is no step's reactant has seldom had such a start.", "Of 161 random states and tops on covered faces, a search twice as long from another seed found one lower by over 0.1 eV for 29 (18%), by 1.12 eV at most, and only a higher one for 25. It found one for 1 of the 2 that had none.", "In 14 random cases with no spin in the narrower cells, VASP's r²SCAN+rVV10 gave the saddles' heights over their two ends within 0.008 eV of this program's on average (1.0% of their mean size), and 0.04 eV at worst."], "search": "The learned potential PET-MAD relaxed 32 starts. Another learned potential relaxed the lowest again, with more starts. DFT relaxed 5 of the proposed structures.", "reaction": "Cl(g) → Cl*", "its_energy_eV": {"covered": {"rev-vdW-DF2": -3.75, "r²SCAN+rVV10": -3.92, "optB88-vdW": -3.75, "RPBE": -3.44, "range": "0.48 eV, 13% of their mean size (0.17 eV without RPBE)", "signs": "agree"}, "clean": {"rev-vdW-DF2": -3.62, "r²SCAN+rVV10": -3.72, "optB88-vdW": -3.57, "RPBE": -3.11}}, "rise_from_the_clean_face_eV": {"rev-vdW-DF2": -0.13, "r²SCAN+rVV10": -0.2, "optB88-vdW": -0.18, "RPBE": -0.33, "range": "0.20 eV, 95% of their mean size (0.07 eV without RPBE)", "signs": "agree"}, "in_rev-vdW-DF2": {"bonded": "Cl to 1 Si", "bonded_on_the_clean_face": "Cl to 1 Si and 1 Ta", "bonds_to_the_slab_Å": {"Cl1–Si(l)": [2.1]}, "bader_charge_e": -0.74, "work_function_eV": {"the_layer_alone": 4.69, "with_it": 4.79}, "structure_Å": "Cl1 0.00 0.00 4.03; Si(l) -0.70 1.02 2.34"}, "doubts": ["Some of these results are doubtful; see the notes after them."], "notes_on_the_results": {"doubts": ["Cl* moves an atom of the slab or the layer by 0.78 Å, so it doesn't simply lie on the face as that was cut.", "In rev-vdW-DF2 1 of 5 starts of Cl* didn't stay as they were. The lowest of those left the surface or changed its bonds, 0.34 eV above the given state.", "The layer itself may not last. In rev-vdW-DF2 a structure of it in which a copy rose out of contact with the slab lay 0.34 eV lower, and was set aside."]}, "run_times": ["a search for a fragment's layers with the learned potential PET-MAD (120 atoms): 3,167 s on 16 vCPUs (AMD EPYC).", "anneals by molecular dynamics, and relaxations with a learned potential, and not DFT (111 atoms): 125 s on one shared H100.", "relaxations with a learned potential, and not DFT, 2 runs (111 to 112 atoms): 2 to 4 s each on one shared H100.", "rev-vdW-DF2 relaxation of a slab in our DFT code, 10 runs (111 to 112 atoms): 96 to 421 s each on 16 vCPUs (AMD EPYC, Intel Xeon).", "rev-vdW-DF2 single point on a slab in our DFT code, with a search for lower electronic states, 4 runs (111 to 112 atoms): 102 to 1,213 s each on 16 vCPUs (AMD EPYC, Intel Xeon).", "a search for a fragment's poses with the learned potential PET-MAD (112 atoms): 103 s on 16 vCPUs (AMD EPYC).", "r²SCAN+rVV10 single point on a slab in our DFT code, with a search for lower electronic states, 2 runs (111 to 112 atoms): 198 to 272 s each on 16 vCPUs (AMD EPYC).", "optB88-vdW single point on a slab in our DFT code, with a search for lower electronic states, 2 runs (111 to 112 atoms): 78 to 145 s each on 16 vCPUs (AMD EPYC).", "RPBE single point on a slab in our DFT code, with a search for lower electronic states, 2 runs (111 to 112 atoms): 71 to 93 s each on 16 vCPUs (AMD EPYC, Intel Xeon).", "rev-vdW-DF2 force constants of an adsorbate by finite differences in our DFT code (112 atoms): 195 s on 16 vCPUs (AMD EPYC)."]}